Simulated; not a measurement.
{"formula": "AgAlS2", "space_group": "I-42d", "property": "the gap in a hybrid whose exact exchange follows the crystal's screening at every distance", "method": {"name": "a range-separated dielectric-dependent hybrid, starting from the crystal as relaxed in r²SCAN", "program": "dft", "run_in": "DD-RSH-CAM with spin–orbit coupling", "in_general": "DD-RSH-CAM (Chen et al., 2018, Phys. Rev. Materials 2, 073803) has full exact exchange at short range, and at long range a share 1/ε∞, by r²SCAN. Elements beyond Ni bring spin–orbit coupling, except beside some lanthanides. Zero-point motion is omitted. On 37 semiconductors without O or Cu, at measured cells, its mean error was 0.16 eV, and plain HSE06's 0.22. Many oxides' gaps are 0.5 to 1 eV too wide. The DFT code gives the permittivity, the screening and the levels. Our own scripts fit the range, and find the band edges, taking levels between the k-mesh's points from a like hybrid of shorter range."}, "notes": ["The DFT code calculated the crystal as relaxed in r²SCAN, with no atom moved, and made its orbitals self-consistent in the dielectric-dependent hybrid DD-RSH-CAM. Here its share of exact exchange falls from 100% at short range to 19.0% at long range, and the rest is PBE's. The share is half way down when two electrons are 0.38 Å apart."], "structure": {"cell": {"a": 5.732, "c": 10.34}, "sites": [["Ag", "4a", 0, 0, 0], ["Al", "4b", 0, 0, 0.5], ["S", "8d", 0.2953, 0.25, 0.125]], "relaxed_in": "r²SCAN", "starting_structure": "a measured one from the Crystallography Open Database"}, "values": {"band_gap_by_DD-RSH-CAM_in_eV": 3.84, "excess_of_the_least_direct_gap_over_the_band_gap_by_DD-RSH-CAM_in_eV": 0.02, "electronic_permittivity_by_r²SCAN": 5.26, "inverse_range_of_the_screening_in_Å⁻¹": 1.27}, "notes_on_the_results": {"notes": ["The share at long range is the inverse of the electronic permittivity, which by perturbation theory in r²SCAN is 5.26, the mean of the principal values 5.03, 5.37 and 5.37.", "The inverse range, μ = 1.27 Å⁻¹, is fitted to the screening, as calculated at 738 wavevectors in the random-phase approximation on r²SCAN's bands.", "Band gap in DD-RSH-CAM, with spin–orbit coupling: 3.84 eV, indirect, from a point near k = (0.57, 0, 0) to Γ. The least direct gap is 3.86 eV, at Γ. Without the coupling the band gap is 3.85 eV. Here k is in the reciprocal axes of the conventional cell."]}, "run_times": {"this_calculation": ["r²SCAN DFPT permittivity and Born charges with their ground state (8 atoms, 5×5×5 k-mesh, 5×5×5 k-mesh for the density and further k-points of its own for the field's response): 23 s on 16 vCPUs (Intel Xeon).", "RPA@r²SCAN dielectric matrix at one q-point with its ground state (8 atoms, 4 k-points, 709 empty bands, 150 eV screening cutoff): 8 s on 16 vCPUs (AMD EPYC).", "DD-RSH-CAM single point (8 atoms, 75 k-points): 18 s on 16 vCPUs (AMD EPYC).", "DD-RSH-CAM's screened stand-in single point with band energies (8 atoms, 75 k-points, bands at 5 k-points): 38 s on 16 vCPUs (AMD EPYC).", "r²SCAN+SOC single point with band energies (8 atoms, 32 k-points, with a search for the band edges over many further k-points): 10 s on 16 vCPUs (Intel Xeon).", "DD-RSH-CAM+SOC single point (8 atoms, 75 k-points): 5.9 min on 16 vCPUs (Intel Xeon).", "DD-RSH-CAM's screened stand-in+SOC single point with band energies (8 atoms, 75 k-points, bands at 1 k-point): 2.0 min on 16 vCPUs (AMD EPYC).", "Together these used 2.6 vCPU-hours."]}}